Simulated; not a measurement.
{"formula": "CsBiP2S6", "space_group": "P2_1", "property": "refractive index and optical absorption", "method": {"name": "r²SCAN with spin–orbit coupling, by independent particles, with the shift that would give HSE06's gap without the coupling, and without excitons, local fields or phonons", "program": "dft", "known_error": "In our tests it missed 15 measured gaps of compounds of Tl, Pb or Bi by 0.4 eV on average, mostly too low, and eight refractive indices were 4% too high."}, "notes": ["Each transition is smeared by 0.1 eV, which limits how well an onset is placed.", "The remaining notes are on the crystal's structure and ground state.", "Without spin–orbit coupling, the gap in r²SCAN+rVV10 of a compound of Pb, Bi or Po can be far wider than the real one, as it is in PbTe and Bi₂Te₃.", "With spin–orbit coupling a gap in r²SCAN+rVV10 is usually too narrow, so it needn't be nearer the real one than the gap without."], "values": {"refractive_index_at_long_wavelengths": 2.49, "electronic_permittivity": 6.19, "refractive_index_at_589_nm": 2.74, "refractive_index_at_589_nm_by_polarisation": {"at 22° from a": 2.71, "along b": 2.73, "at 27° from c": 2.78}, "birefringence_at_long_wavelengths": 0.066, "birefringence_at_589_nm": 0.068, "abbe_number": null, "onset_of_direct_absorption_at_1_per_μm_eV": 2.55, "onset_above_band_gap_eV": 0.05, "onset_of_direct_absorption_at_10_per_μm_eV": 2.77, "direct_absorption_at_589_nm_per_μm": 0, "efficiency_of_an_ideal_solar_cell_0.5_μm_thick_by_direct_absorption_percent": 11.0}, "structure": {"cell": {"a": 6.805, "b": 7.374, "c": 10.517, "beta": 94.54}, "sites": [["Cs", "2a", 0.2311, 0, 0.0069], ["Bi", "2a", 0.2801, 0.7768, 0.4846], ["P", "2a", 0.1791, 0.3084, 0.336], ["P", "2a", 0.2709, 0.544, 0.219], ["S", "2a", 0.0622, 0.7315, 0.2519], ["S", "2a", 0.0814, 0.7165, 0.7379], ["S", "2a", 0.1569, 0.4239, 0.5133], ["S", "2a", 0.2816, 0.4758, 0.0384], ["S", "2a", 0.404, 0.1234, 0.3377], ["S", "2a", 0.472, 0.1275, 0.6823]], "relaxed_in": "r²SCAN+rVV10", "starting_structure": "a guess, made by putting other elements into another crystal's structure, and relaxing or resizing it with learned potentials"}, "ground_state": {"method": "r²SCAN+rVV10", "program": "dft", "energy_above_hull_meV_per_atom": 0, "magnetic_order": "none"}, "notes_on_the_results": {"notes": ["Every transition is moved up by 0.57 eV, which without the coupling would make the least direct gap 3.27 eV, as in HSE06. The coupling narrows r²SCAN's least direct gap by 0.71 eV, to 1.98 eV, which the shift makes 2.55 eV. It narrows r²SCAN's band gap by 0.74 eV, and the same change turns the 3.24 eV in HSE06 into 2.51 eV.", "The polarisations' onsets lie close together: their spread, from where one reaches 1 per μm to where all do, is 0.06 eV.", "Up to 10 eV, the mean ε₂, smoothed by 0.1 eV, has peaks of 4.7 at 3.1 eV, 8.1 at 5.6 eV and 5.9 at 9.1 eV.", "The mean index rises by 0.3891 from 656 to 486 nm, for an Abbe number of 4.5, which doesn't count, since the crystal absorbs at or near those wavelengths.", "Sunlight (AM1.5G) offers 6.1 mA/cm² above the band gap of 2.51 eV, of which a film 500 nm thick on a mirror, with no reflection at its front, absorbs 5.4. With only the radiative loss of a perfect absorber with that gap, a film's efficiency would be 11.0%.", "Without the coupling, by the same functional and shift, absorption would reach 1 per μm at 3.29 eV, which is 0.05 eV above its band gap of 3.24 eV; the index at 589 nm would be 2.61; the Abbe number would be 10.8; a film's efficiency would be 2.3%."]}, "run_times": {"this_property": ["r²SCAN single point (20 atoms, 24 k-points): 16 s on 4 vCPUs (Intel Xeon).", "r²SCAN single point (20 atoms, 80 k-points): 22 s on 16 vCPUs (Intel Xeon).", "r²SCAN single point with band energies, 2 runs (20 atoms, 24 k-points): 14 s (bands at 15 k-points) and 23 s (bands at 55 k-points) on 16 vCPUs (Intel Xeon).", "r²SCAN single point with band energies (20 atoms, 24 k-points, bands at 10 k-points): 43 s on 4 vCPUs (Intel Xeon).", "HSE06 single point with band energies (20 atoms, 24 k-points, bands at 5 k-points): 34 s on 32 vCPUs (Intel Xeon).", "r²SCAN+SOC single point with band energies (20 atoms, 24 k-points, with a search for the band edges over many further k-points): 45 s on 16 vCPUs (Intel Xeon).", "r²SCAN+SOC single point with independent-particle optics (20 atoms, 60 k-points, 480-point k-mesh for the optics, 330 bands): 17 min on 16 vCPUs (Intel Xeon).", "r²SCAN single point with independent-particle optics (20 atoms, 60 k-points, 480-point k-mesh for the optics, 165 bands): 2.6 min on 16 vCPUs (Intel Xeon).", "r²SCAN single point with independent-particle optics (20 atoms, 36 k-points, 18-point k-mesh for the optics, 165 bands, k·p interpolation between the k-points): 2.3 min on 4 vCPUs (Intel Xeon).", "Together these used 6.2 vCPU-hours."]}}